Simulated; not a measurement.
{"what": "Decomposition of Nb((CH3)3CN)(N(CH3)2)3 in the gas", "formula": "NbC10H27N4", "abbreviations": {"(CH3)3CN": "tert-butylimido, bound by N"}, "about": "The first step by which one uncharged molecule falls into two, in the gas, which competes with atomic layer deposition. Routes of several steps, chains of radicals, reactions between molecules and those on surfaces weren't searched, and any of them can be far faster. The molecule is a precursor, a co-reactant or a possible by-product of a cycle that deposits a conductor, and may never have been made. Formulas show which atoms are joined, and no multiple bonds.", "method": {"program": "The DFT code, in Gaussian basis sets, with all electrons and scalar relativity (X2C), but for the values that are marked as in plane waves.", "search": "The learned potential OrbMol-v2 searched each species' shapes, conformers and spins. It also ranked the breaking of every bond outside a ring, and the usual eliminations, in which an atom or group moves through a ring of up to six to another that then leaves. It sought the saddles of up to six with low products. DFT followed the loss of each ligand from a metal, and what the potential found likeliest of the rest. Retro-ene steps, those that break two bonds of a ring, and most within one alkyl group weren't searched.", "structures": "The lowest few forms of each low spin, and the saddles, were relaxed in PBE0-D3(BJ), which also gave the harmonic vibrations. That used x2c-TZVPPall on C and H, and the energies' basis on other atoms.", "energies": "Single points on those structures, each with a search for lower electronic states, in x2c-TZVPPall (quadruple zeta from K on) with added diffuse functions, and with no counterpoise correction. Open shells are unrestricted, and so is a singlet where that lowers it. Each species has the spin that is lowest in ωB97M-V, which is the main method, and a saddle has the molecule's. ωB97M(2) is a double hybrid, which can fail badly for a partly filled d shell.", "CCSD(T)": "On restricted Hartree–Fock orbitals, in x2c-TZVPPall, plus MP2's change on going to x2c-QZVPPall with added diffuse functions. Hf to Hg instead have cc-pwCVTZ-PP and cc-pwCVQZ-PP, with core potentials. The valence is correlated, with any shells just under it. It isn't extrapolated to a complete basis.", "plane_waves": "Four functionals that are used on metals' surfaces are shown for comparison, and enter no rate. They are PAW single points on the same structures and spins, with 10 Å or more between periodic images, and cutoffs centred on 510 or 570 eV. RPBE has no dispersion, and optB88-vdW is close kin to rev-vdW-DF2, so their agreement shows little.", "thermal_terms": "An ideal gas of rigid rotors with unscaled harmonic vibrations, in one conformer. The entropy of modes under about 100 cm⁻¹ is damped by Grimme's formula. All the methods share these terms, and the spin–orbit shift.", "charges_and_bond_orders": "Intrinsic charges come from the DFT code's own form of intrinsic atomic orbitals, and bond orders are Wiberg–Mayer indices in similar orbitals.", "rates": "A channel with a saddle has transition-state theory's rate, with no tunnelling. One without is a rough ceiling, as no path was calculated: the equilibrium constant, times the rate at which its products would rejoin at every collision of hard spheres 5 Å across. That ceiling and kT/h cap every channel. A barrier to rejoining, a change of spin or the need to line up can make the real rate lower by powers of ten. Each is then slowed to 100 Pa of N2 by Lindemann and Hinshelwood's formula, with strong collisions and harmonic states. They're forward rates alone, and an error of 10 kJ/mol changes one 8-fold at 300 °C. The shared entropies' error can be tenfold too, and isn't in the spread."}, "check_against_measurements": "A check on 9 measured activation energies (of β-hydride elimination from alkyls of B, Al and Ga, and of the decay of SiH4, Si2H6 and GeH4) missed its marks, as only 5 gave a saddle in PBE0. With ωB97M-V added for such saddles, 9 of the same cases give one, and ωB97M-V is off by a mean of 10 kJ/mol (6.3%), and most on Si2H6, whose saddle lies under its products. Its changes between like molecules are 83% off, and too few are clear for a verdict. On 36 measured main-group bond enthalpies (nearly all to H, halogens or alkyls, and none of them to Ga or In), ωB97M-V is off by a mean of 10 kJ/mol (3.1%), and passes the marks that were set beforehand. On 30 measured transition metals' bond enthalpies (nearly all to F, Cl or methyl, and none of them to Zr or Hf), ωB97M-V is off by a mean of 18 kJ/mol (4.8%), and passes the marks that were set beforehand. Those had too few cases like this molecule's fastest channel to check it. Against 5 measured rates of silanes' and aluminium alkyls' eliminations at high pressure, the rates were off by a mean factor of 18.1 in ωB97M-V, 19.8 in PBE0-D3(BJ) and 86.0 in r²SCAN-D4. As free-energy barriers, in ωB97M-V, 8 differences between them of over 0.2 eV (0.68 on average) were 29% off, and 100% had the right sign. So ωB97M-V missed our pass mark (tenfold, with differences under 50% off and 85% right in sign). No transition metal's rate was checked, nor the slowing at low pressure.", "searched": {"starts_of_the_molecule": 44, "channels_ranked_by_the_learned_potential": 12, "saddles_sought": 4, "saddles_that_it_found": 4}, "doubts": ["Some of these results are doubtful; see the notes after them."], "channels": [{"reaction": "Nb((CH3)3CN)(N(CH3)2)3 → Nb((CH3)3CN)(CH3NCH2)(N(CH3)2) + HN(CH3)2", "how": "H moves from C to N through a ring of 5 atoms, and the bond between that N and Nb breaks", "products_less_the_molecule": {"enthalpy_at_298_K_kJ_per_mol": {"ωB97M-V": 227.3, "PBE0-D3(BJ)": 227.1, "r²SCAN-D4": 229.9, "ωB97M(2)": 232.0, "CCSD(T)": 229.4}, "agreement": "They agree on its sign, and span 5 kJ/mol, or 2% of ωB97M-V's.", "the_same_in_plane_waves": {"rev-vdW-DF2": 220.4, "r²SCAN+rVV10": 231.9, "optB88-vdW": 228.9, "RPBE": 174.0}, "spin–orbit_shift_within_those_kJ_per_mol (self-consistent two-component PBE0's)": -0.1, "PBE0-D3(BJ)_entropy_at_298_K_and_1_bar_J_per_mol_K": 174}, "saddle": {"notes": "It's the lowest of 40 tries with the learned potential, refined in PBE0-D3(BJ). Only the potential's own saddle, which lies close by, was followed downhill to both sides. In ωB97M-V's enthalpy it lies below the separate products.", "over_the_molecule": {"enthalpy_at_298_K_kJ_per_mol": {"ωB97M-V": 147.1, "PBE0-D3(BJ)": 134.1, "r²SCAN-D4": 135.8, "ωB97M(2)": 146.7, "CCSD(T)": 146.1}, "agreement": "They agree on its sign, and span 13 kJ/mol, or 9% of ωB97M-V's.", "the_same_in_plane_waves": {"rev-vdW-DF2": 129.9, "r²SCAN+rVV10": 135.0, "optB88-vdW": 138.1, "RPBE": 136.0}, "PBE0-D3(BJ)_entropy_at_298_K_and_1_bar_J_per_mol_K": -14}, "in_PBE0-D3(BJ)": {"imaginary_wavenumber_cm⁻¹": 1473, "breaking": [{"bond": "C–H", "length_Å": 1.481, "PBE0_order": 0.39}, {"bond": "Nb–N", "length_Å": 2.175, "PBE0_order": 0.52}], "forming": [{"bond": "N–H", "length_Å": 1.321, "PBE0_order": 0.4}], "atoms_Å": "Nb 0.000 0.000 0.000; C 2.370 1.194 -3.022; H 2.792 1.892 -3.749; H 2.120 0.265 -3.538; H 3.131 0.976 -2.271; C 1.127 1.786 -2.360; C 0.069 2.086 -3.422; H 0.445 2.808 -4.151; H -0.827 2.499 -2.956; H -0.207 1.172 -3.951; C 1.496 3.068 -1.615; H 2.238 2.855 -0.845; H 0.613 3.489 -1.130; H 1.907 3.814 -2.300; N 0.594 0.831 -1.434; C 1.950 -2.327 -0.976; H 2.699 -3.052 -0.629; H 1.333 -2.825 -1.736; H 2.467 -1.500 -1.462; N 1.165 -1.832 0.127; C 0.579 -2.864 0.947; H 1.335 -3.590 1.276; H 0.140 -2.422 1.848; H -0.215 -3.417 0.429; C -2.779 -0.181 -1.425; H -3.261 -1.122 -1.725; H -2.188 0.183 -2.263; H -3.581 0.543 -1.224; N -1.942 -0.369 -0.267; C -2.691 -0.840 0.875; H -3.505 -0.149 1.135; H -3.138 -1.826 0.688; H -2.049 -0.927 1.757; C 0.109 2.413 2.156; H -0.825 2.875 1.830; H 0.940 3.059 1.838; H 0.111 2.391 3.253; N 0.224 1.097 1.609; C 1.448 0.354 1.762; H 1.571 -0.856 0.917; H 1.532 -0.175 2.720; H 2.356 0.944 1.579"}}, "ceiling_on_the_forward_rate_at_300_°C": {"log10_per_s_in_100_Pa_of_N2": {"ωB97M-V": -1.6, "PBE0-D3(BJ)": -1.6, "r²SCAN-D4": -1.8, "ωB97M(2)": -2.0, "CCSD(T)": -1.8}, "in_ωB97M-V": {"at_high_pressure": {"log10_per_s": -1.6, "Arrhenius_energy_kJ_per_mol": 228, "log10_of_the_prefactor_per_s": 19.2}, "log10_of_the_share_of_10_Pa_of_this_reactant_that_this_step_alone_would_split_at_equilibrium": -3.7}}}, {"reaction": "Nb((CH3)3CN)(N(CH3)2)3 → NbH((CH3)3CN)(N(CH3)2)2 + CH3NCH2", "how": "H moves from C to Nb through a ring of 4 atoms, and the bond between that Nb and N breaks", "products_less_the_molecule": {"enthalpy_at_298_K_kJ_per_mol": {"ωB97M-V": 173.5, "PBE0-D3(BJ)": 188.2, "r²SCAN-D4": 184.2, "ωB97M(2)": 178.2, "CCSD(T)": 175.3}, "agreement": "They agree on its sign, and span 15 kJ/mol, or 9% of ωB97M-V's.", "the_same_in_plane_waves": {"rev-vdW-DF2": 172.3, "r²SCAN+rVV10": 187.0, "optB88-vdW": 174.2, "RPBE": 130.7}, "PBE0-D3(BJ)_entropy_at_298_K_and_1_bar_J_per_mol_K": 182}, "saddle": {"notes": "It's the lowest of 40 tries with the learned potential, refined in PBE0-D3(BJ). It was followed downhill to both sides in PBE0-D3(BJ). In ωB97M-V's enthalpy it lies below the separate products.", "over_the_molecule": {"enthalpy_at_298_K_kJ_per_mol": {"ωB97M-V": 170.5, "PBE0-D3(BJ)": 183.0, "r²SCAN-D4": 172.8, "ωB97M(2)": 171.2, "CCSD(T)": 168.7}, "agreement": "They agree on its sign, and span 14 kJ/mol, or 8% of ωB97M-V's.", "the_same_in_plane_waves": {"rev-vdW-DF2": 165.8, "r²SCAN+rVV10": 171.8, "optB88-vdW": 163.5, "RPBE": 181.8}, "PBE0-D3(BJ)_entropy_at_298_K_and_1_bar_J_per_mol_K": -15}, "in_PBE0-D3(BJ)": {"imaginary_wavenumber_cm⁻¹": 130, "breaking": [{"bond": "C–H", "length_Å": 2.136, "PBE0_order": 0.12}, {"bond": "Nb–N", "length_Å": 2.462, "PBE0_order": 0.25}], "forming": [{"bond": "Nb–H", "length_Å": 1.87, "PBE0_order": 0.59}], "atoms_Å": "Nb 0.000 0.000 0.000; C 2.455 0.901 -2.953; H 3.070 1.515 -3.615; H 1.918 0.170 -3.559; H 3.117 0.370 -2.266; C 1.470 1.771 -2.173; C 0.547 2.506 -3.143; H 1.125 3.140 -3.820; H -0.153 3.139 -2.595; H -0.025 1.792 -3.737; C 2.235 2.779 -1.316; H 2.902 2.259 -0.627; H 1.538 3.379 -0.729; H 2.832 3.449 -1.941; N 0.677 0.925 -1.330; C 1.785 -2.018 -0.600; H 1.728 -1.584 -1.591; H 1.705 -3.106 -0.522; H -0.333 -1.745 -0.582; N 2.069 -1.273 0.400; C 2.239 -1.923 1.681; H 2.187 -3.015 1.606; H 3.209 -1.643 2.097; H 1.475 -1.567 2.375; C -2.664 1.110 -1.127; H -3.271 0.468 -1.779; H -1.974 1.680 -1.744; H -3.349 1.808 -0.626; N -1.934 0.328 -0.162; C -2.816 -0.469 0.658; H -3.487 0.162 1.256; H -3.436 -1.133 0.042; H -2.251 -1.102 1.349; C -0.562 1.146 2.811; H -1.555 0.789 2.539; H -0.615 2.243 2.883; H -0.338 0.769 3.820; N 0.438 0.719 1.862; C 1.732 1.227 2.246; H 2.497 0.927 1.531; H 2.030 0.858 3.240; H 1.733 2.325 2.301"}}, "forward_rate_at_300_°C": {"log10_per_s_in_100_Pa_of_N2": {"ωB97M-V": -3.0, "PBE0-D3(BJ)": -4.1, "r²SCAN-D4": -3.2, "ωB97M(2)": -3.1, "CCSD(T)": -2.8}, "in_ωB97M-V": {"at_high_pressure": {"log10_per_s": -3.0, "Arrhenius_energy_kJ_per_mol": 179, "log10_of_the_prefactor_per_s": 13.3}, "log10_of_the_share_of_10_Pa_of_this_reactant_that_this_step_alone_would_split_at_equilibrium": -1.0}}}, {"reaction": "Nb((CH3)3CN)(N(CH3)2)3 → Nb(CH3C(CH3)N)(N(CH3)2)3 + CH3", "how": "a covalent bond breaks", "products_less_the_molecule": {"enthalpy_at_298_K_kJ_per_mol": {"ωB97M-V": 275.8, "PBE0-D3(BJ)": 264.0, "r²SCAN-D4": 245.5, "ωB97M(2)": 302.1}, "agreement": "They agree on its sign, and span 57 kJ/mol, or 21% of ωB97M-V's.", "the_same_in_plane_waves": {"rev-vdW-DF2": 268.9, "r²SCAN+rVV10": 248.7, "optB88-vdW": 262.9, "RPBE": 216.9}, "PBE0-D3(BJ)_entropy_at_298_K_and_1_bar_J_per_mol_K": 189}, "ceiling_on_the_forward_rate_at_300_°C": {"log10_per_s_in_100_Pa_of_N2": {"ωB97M-V": -5.3, "PBE0-D3(BJ)": -4.3, "r²SCAN-D4": -2.6, "ωB97M(2)": -7.7}, "in_ωB97M-V": {"at_high_pressure": {"log10_per_s": -5.3, "Arrhenius_energy_kJ_per_mol": 274, "log10_of_the_prefactor_per_s": 19.6}, "log10_of_the_share_of_10_Pa_of_this_reactant_that_this_step_alone_would_split_at_equilibrium": -5.6}}}, {"reaction": "Nb((CH3)3CN)(N(CH3)2)3 → Nb((CH3)3CN)(N(CH3)2)2 + N(CH3)2", "how": "a ligand leaves the metal", "products_less_the_molecule": {"enthalpy_at_298_K_kJ_per_mol": {"ωB97M-V": 342.5, "PBE0-D3(BJ)": 334.6, "r²SCAN-D4": 324.6, "ωB97M(2)": 353.1, "CCSD(T)": 351.1}, "agreement": "They agree on its sign, and span 29 kJ/mol, or 8% of ωB97M-V's.", "the_same_in_plane_waves": {"rev-vdW-DF2": 343.0, "r²SCAN+rVV10": 328.5, "optB88-vdW": 345.0, "RPBE": 283.5}, "spin–orbit_shift_within_those_kJ_per_mol (self-consistent two-component PBE0's)": -0.1, "PBE0-D3(BJ)_entropy_at_298_K_and_1_bar_J_per_mol_K": 203}, "ceiling_on_the_forward_rate_at_300_°C": {"log10_per_s_in_100_Pa_of_N2": {"ωB97M-V": -10.8, "PBE0-D3(BJ)": -10.1, "r²SCAN-D4": -9.1, "ωB97M(2)": -11.7, "CCSD(T)": -11.6}, "in_ωB97M-V": {"at_high_pressure": {"log10_per_s": -10.8, "Arrhenius_energy_kJ_per_mol": 341, "log10_of_the_prefactor_per_s": 20.3}, "log10_of_the_share_of_10_Pa_of_this_reactant_that_this_step_alone_would_split_at_equilibrium": -8.3}}}, {"reaction": "Nb((CH3)3CN)(N(CH3)2)3 → Nb(N(CH3)2)3 + (CH3)3CN", "how": "a ligand leaves the metal", "products_less_the_molecule": {"enthalpy_at_298_K_kJ_per_mol": {"ωB97M-V": 538.2, "PBE0-D3(BJ)": 525.8, "r²SCAN-D4": 526.6, "ωB97M(2)": 571.2, "CCSD(T)": 569.9}, "agreement": "They agree on its sign, and span 45 kJ/mol, or 8% of ωB97M-V's.", "the_same_in_plane_waves": {"rev-vdW-DF2": 563.6, "r²SCAN+rVV10": 529.2, "optB88-vdW": 562.0, "RPBE": 494.1}, "spin–orbit_shift_within_those_kJ_per_mol (self-consistent two-component PBE0's)": -0.1, "PBE0-D3(BJ)_entropy_at_298_K_and_1_bar_J_per_mol_K": 211}, "ceiling_on_the_forward_rate_at_300_°C": {"log10_per_s_in_100_Pa_of_N2": {"ωB97M-V": -28.1, "PBE0-D3(BJ)": -27.0, "r²SCAN-D4": -27.0, "ωB97M(2)": -31.1, "CCSD(T)": -31.0}, "in_ωB97M-V": {"at_high_pressure": {"log10_per_s": -28.1, "Arrhenius_energy_kJ_per_mol": 539, "log10_of_the_prefactor_per_s": 21.0}, "log10_of_the_share_of_10_Pa_of_this_reactant_that_this_step_alone_would_split_at_equilibrium": -16.9}}}], "these_channels_together": {"conditions": "10 Pa of the vapour in 100 Pa of N2. In ωB97M-V at 300 °C the fastest is Nb((CH3)3CN)(N(CH3)2)3 → Nb((CH3)3CN)(CH3NCH2)(N(CH3)2) + HN(CH3)2, which has only a ceiling. It's for single molecules, with no oligomer counted.", "fastest_of_them_at_300_°C": "the same in every method", "log10_of_the_ceiling_on_the_forward_rate_per_s": {"100 °C": {"ωB97M-V": -11.6, "PBE0-D3(BJ)": -12.7, "r²SCAN-D4": -11.9, "ωB97M(2)": -11.7}, "200 °C": {"ωB97M-V": -5.9, "PBE0-D3(BJ)": -6.0, "r²SCAN-D4": -6.1, "ωB97M(2)": -6.2}, "300 °C": {"ωB97M-V": -1.6, "PBE0-D3(BJ)": -1.6, "r²SCAN-D4": -1.8, "ωB97M(2)": -2.0}, "400 °C": {"ωB97M-V": 1.1, "PBE0-D3(BJ)": 1.5, "r²SCAN-D4": 1.4, "ωB97M(2)": 1.1}}, "spread_across_methods_in_powers_of_ten": {"100 °C": 1.0, "200 °C": 0.4, "300 °C": 0.4, "400 °C": 0.4}, "°C_at_which_the_ceiling_on_the_forward_rate_reaches_0.01_per_s": {"ωB97M-V": 290, "PBE0-D3(BJ)": 290, "r²SCAN-D4": 295, "ωB97M(2)": 300}, "°C_at_which_Nb((CH3)3CN)(N(CH3)2)3 → Nb((CH3)3CN)(CH3NCH2)(N(CH3)2) + HN(CH3)2_alone_would_split_1%_of_10_Pa_of_its_reactant_at_equilibrium": {"ωB97M-V": 410, "PBE0-D3(BJ)": 410, "r²SCAN-D4": 415, "ωB97M(2)": 425, "CCSD(T)": 415}}, "species": [{"species": "Nb((CH3)3CN)(N(CH3)2)3", "spin_in_ωB97M-V": "singlet", "in_PBE0-D3(BJ)": {"ligands": [{"ligand": "(CH3)3CN", "count": 1, "distances_Å": {"Nb–N": [1.763]}, "summed_bond_order": 2.02, "intrinsic_charge_e": -0.4}, {"ligand": "N(CH3)2", "count": 2, "distances_Å": {"Nb–N": [1.991]}, "summed_bond_order": 0.95, "intrinsic_charge_e": -0.3}, {"ligand": "N(CH3)2", "count": 1, "distances_Å": {"Nb–N": [2.015]}, "summed_bond_order": 0.83, "intrinsic_charge_e": -0.37}], "centre's_charge_e": {"intrinsic": 1.36, "Bader": 2.4}, "dipole_moment_D": 1.03, "highest_filled_level_eV": -5.81, "orbital_gap_eV": 5.37, "zero_point_energy_kJ_per_mol": 974.4, "entropy_at_298_K_J_per_mol_K": 648, "atoms_Å": "Nb 0.000 0.000 0.000; C 2.188 1.093 -3.195; H 2.648 1.790 -3.901; H 1.730 0.279 -3.760; H 2.973 0.674 -2.563; C 1.139 1.800 -2.339; C 0.045 2.378 -3.237; H 0.462 3.101 -3.941; H -0.713 2.881 -2.634; H -0.439 1.581 -3.804; C 1.796 2.923 -1.535; H 2.571 2.515 -0.884; H 1.053 3.421 -0.909; H 2.251 3.665 -2.195; N 0.550 0.849 -1.444; C 1.802 -2.345 -1.001; H 2.773 -2.628 -0.573; H 1.356 -3.258 -1.421; H 1.974 -1.643 -1.814; N 0.947 -1.752 -0.006; C 0.674 -2.658 1.085; H 1.602 -2.972 1.582; H 0.052 -2.182 1.849; H 0.155 -3.566 0.748; C -2.866 0.320 -1.198; H -3.379 -0.539 -1.653; H -2.305 0.836 -1.974; H -3.644 0.998 -0.821; N -1.982 -0.095 -0.139; C -2.680 -0.802 0.909; H -3.461 -0.173 1.360; H -3.163 -1.717 0.540; H -1.998 -1.087 1.717; C -0.328 2.016 2.274; H -1.330 2.019 1.840; H 0.118 3.006 2.096; H -0.434 1.898 3.362; N 0.469 0.955 1.711; C 1.800 0.927 2.264; H 2.385 0.116 1.825; H 1.775 0.768 3.352; H 2.342 1.867 2.085"}}, {"species": "Nb((CH3)3CN)(N(CH3)2)2", "spin_in_ωB97M-V": "doublet", "spins_relaxed_in_DFT": ["doublet"], "in_PBE0-D3(BJ)": {"ligands": [{"ligand": "(CH3)3CN", "count": 1, "distances_Å": {"Nb–N": [1.752]}, "summed_bond_order": 2.09, "intrinsic_charge_e": -0.39}, {"ligand": "N(CH3)2", "count": 2, "distances_Å": {"Nb–N": [2.001]}, "summed_bond_order": 0.95, "intrinsic_charge_e": -0.32}], "centre's_charge_e": {"intrinsic": 1.03, "Bader": 1.91}, "atoms_Å": "Nb 0.000 0.000 0.000; C 0.577 0.825 -3.843; H 0.660 1.400 -4.769; H -0.195 0.065 -3.977; H 1.528 0.322 -3.661; C 0.225 1.732 -2.664; C -1.117 2.417 -2.919; H -1.077 3.021 -3.828; H -1.377 3.065 -2.081; H -1.906 1.671 -3.030; C 1.318 2.783 -2.476; H 2.274 2.301 -2.268; H 1.075 3.435 -1.635; H 1.424 3.398 -3.373; N 0.125 0.948 -1.469; C 0.600 -2.636 -1.530; H 1.560 -3.166 -1.469; H -0.171 -3.381 -1.769; H 0.654 -1.924 -2.351; N 0.301 -1.957 -0.291; C 0.226 -2.883 0.812; H 1.176 -3.417 0.957; H -0.002 -2.370 1.752; H -0.558 -3.636 0.656; C -0.619 2.536 1.677; H -0.510 2.980 0.689; H 0.110 3.009 2.350; H -1.621 2.779 2.057; N -0.418 1.107 1.614; C -0.558 0.498 2.914; H -0.404 -0.585 2.869; H -1.559 0.667 3.334; H 0.174 0.899 3.629"}}, {"species": "N(CH3)2", "spin_in_ωB97M-V": "doublet", "in_PBE0-D3(BJ)": {"bond_lengths_Å": {"C–H": [1.09, 1.1], "C–N": [1.43]}, "atoms_Å": "C 0.000 0.000 0.000; H 0.303 0.885 -0.580; H 0.842 -0.690 0.051; H -0.813 -0.475 -0.570; N -0.434 0.366 1.310; C -1.540 1.269 1.267; H -2.394 0.826 0.733; H -1.858 1.538 2.274; H -1.280 2.189 0.720"}}, {"species": "Nb(N(CH3)2)3", "spin_in_ωB97M-V": "triplet", "spins_relaxed_in_DFT": ["singlet", "triplet"], "other_low_spins'_electronic_energies_over_it_kJ_per_mol": {"broken-symmetry singlet": {"ωB97M-V": 20.6, "PBE0-D3(BJ)": 28.0, "r²SCAN-D4": 21.6, "ωB97M(2)": 23.8}}, "in_PBE0-D3(BJ)": {"ligands": [{"ligand": "N(CH3)2", "count": 2, "distances_Å": {"Nb–N": [1.98]}, "summed_bond_order": 0.97, "intrinsic_charge_e": -0.31}, {"ligand": "N(CH3)2", "count": 1, "distances_Å": {"Nb–N": [1.995]}, "summed_bond_order": 0.94, "intrinsic_charge_e": -0.35}], "centre's_charge_e": {"intrinsic": 0.93, "Bader": 1.65}, "atoms_Å": "Nb 0.000 0.000 0.000; C -2.078 0.485 -1.877; H -3.114 0.797 -1.688; H -1.459 1.388 -1.768; H -2.002 0.166 -2.926; N -1.642 -0.543 -0.964; C -2.334 -1.789 -1.128; H -3.406 -1.690 -0.904; H -1.921 -2.543 -0.456; H -2.250 -2.170 -2.156; C 2.027 -0.575 2.159; H 2.520 0.197 1.566; H 1.989 -0.229 3.200; H 2.658 -1.475 2.132; N 0.705 -0.845 1.644; C 0.035 -1.896 2.363; H -0.100 -1.637 3.422; H 0.601 -2.839 2.324; H -0.956 -2.082 1.941; C 1.748 1.695 -1.820; H 1.582 1.725 -2.908; H 1.095 2.444 -1.361; H 2.785 2.017 -1.643; N 1.491 0.390 -1.268; C 2.316 -0.624 -1.874; H 3.386 -0.425 -1.712; H 2.160 -0.690 -2.961; H 2.094 -1.604 -1.445"}}, {"species": "(CH3)3CN", "spin_in_ωB97M-V": "triplet", "in_PBE0-D3(BJ)": {"bond_lengths_Å": {"C–H": [1.09], "C–C": [1.53], "C–N": [1.42]}, "atoms_Å": "C 0.000 0.000 0.000; H 0.866 0.655 0.103; H -0.081 -0.304 -1.044; H -0.896 0.564 0.268; C 0.134 -1.225 0.913; C -1.074 -2.155 0.744; H -1.988 -1.629 1.025; H -0.973 -3.037 1.377; H -1.166 -2.482 -0.293; C 0.275 -0.790 2.377; H -0.616 -0.240 2.687; H 1.144 -0.144 2.505; H 0.390 -1.658 3.028; N 1.305 -1.936 0.541"}}, {"species": "Nb(CH3C(CH3)N)(N(CH3)2)3", "spin_in_ωB97M-V": "doublet", "spins_relaxed_in_DFT": ["doublet"], "in_PBE0-D3(BJ)": {"ligands": [{"ligand": "CH3C(CH3)N", "count": 1, "distances_Å": {"Nb–N": [1.89]}, "summed_bond_order": 1.28, "intrinsic_charge_e": -0.34}, {"ligand": "N(CH3)2", "count": 3, "distances_Å": {"Nb–N": [1.989]}, "summed_bond_order": 0.95, "intrinsic_charge_e": -0.31}], "centre's_charge_e": {"intrinsic": 1.31, "Bader": 2.27}, "atoms_Å": "Nb 0.000 0.000 0.000; C 1.165 2.289 -2.957; H 2.170 2.338 -3.389; H 0.524 2.914 -3.589; H 1.189 2.709 -1.952; C 0.666 0.874 -2.925; C 0.580 0.167 -4.246; H 0.208 -0.847 -4.113; H -0.085 0.703 -4.931; H 1.561 0.127 -4.731; N 0.329 0.293 -1.838; C -2.534 -0.554 1.444; H -3.443 0.061 1.518; H -2.817 -1.588 1.688; H -1.845 -0.205 2.219; N -1.933 -0.448 0.136; C -2.808 -0.917 -0.908; H -2.320 -0.822 -1.878; H -3.089 -1.971 -0.765; H -3.740 -0.335 -0.935; C 1.753 -2.522 -0.344; H 2.822 -2.647 -0.122; H 1.656 -2.219 -1.387; H 1.280 -3.508 -0.227; N 1.155 -1.534 0.518; C 1.259 -1.889 1.913; H 0.779 -2.853 2.131; H 0.787 -1.130 2.544; H 2.309 -1.967 2.230; C 1.724 1.862 1.678; H 1.705 2.035 2.764; H 2.156 2.761 1.214; H 2.404 1.029 1.486; N 0.407 1.571 1.170; C -0.519 2.653 1.396; H -0.636 2.860 2.470; H -0.185 3.587 0.920; H -1.505 2.407 0.995"}}, {"species": "CH3", "spin_in_ωB97M-V": "doublet", "in_PBE0-D3(BJ)": {"bond_lengths_Å": {"C–H": [1.08]}, "atoms_Å": "C 0.000 0.000 0.000; H 0.208 0.568 0.894; H -0.318 -1.029 0.076; H 0.110 0.460 -0.970"}}, {"species": "NbH((CH3)3CN)(N(CH3)2)2", "spin_in_ωB97M-V": "singlet", "in_PBE0-D3(BJ)": {"ligands": [{"ligand": "(CH3)3CN", "count": 1, "distances_Å": {"Nb–N": [1.745]}, "summed_bond_order": 2.13, "intrinsic_charge_e": -0.33}, {"ligand": "N(CH3)2", "count": 2, "distances_Å": {"Nb–N": [1.98]}, "summed_bond_order": 0.98, "intrinsic_charge_e": -0.27}, {"ligand": "H", "count": 1, "distances_Å": {"Nb–H": [1.802]}, "summed_bond_order": 0.78, "intrinsic_charge_e": -0.34}], "centre's_charge_e": {"intrinsic": 1.22, "Bader": 2.27}, "atoms_Å": "Nb 0.000 0.000 0.000; C -1.245 3.405 -1.609; H -1.959 2.775 -2.141; H -0.277 3.324 -2.106; H -1.585 4.441 -1.675; C -1.130 2.967 -0.150; C -0.148 3.874 0.589; H -0.491 4.911 0.568; H -0.052 3.561 1.630; H 0.838 3.819 0.126; C -2.503 3.026 0.518; H -2.907 4.039 0.475; H -2.433 2.727 1.565; H -3.199 2.352 0.015; N -0.642 1.619 -0.101; C 0.083 -2.303 -1.774; H 0.729 -2.543 -0.921; H -0.720 -3.052 -1.808; H 0.701 -2.429 -2.671; N -0.430 -0.955 -1.680; C -1.210 -0.584 -2.833; H -0.612 -0.647 -3.751; H -1.571 0.437 -2.728; H -2.076 -1.248 -2.961; C -1.156 -0.119 2.869; H -0.574 -0.274 3.787; H -2.168 -0.506 3.054; H -1.225 0.952 2.686; N -0.536 -0.783 1.748; C -0.440 -2.208 1.970; H 0.177 -2.431 2.850; H 0.017 -2.718 1.118; H -1.428 -2.660 2.133; H 1.780 0.277 0.052"}}, {"species": "CH3NCH2", "spin_in_ωB97M-V": "singlet", "in_PBE0-D3(BJ)": {"bond_lengths_Å": {"C–H": [1.09, 1.1], "C–N": [1.26, 1.44]}, "atoms_Å": "C 0.000 0.000 0.000; H 0.490 0.944 -0.275; H -1.029 0.052 0.350; N 0.572 -1.117 -0.072; C 1.933 -1.149 -0.540; H 2.561 -1.608 0.227; H 1.991 -1.792 -1.421; H 2.336 -0.158 -0.790"}}, {"species": "Nb((CH3)3CN)(CH3NCH2)(N(CH3)2)", "spin_in_ωB97M-V": "singlet", "spins_relaxed_in_DFT": ["singlet", "triplet"], "in_PBE0-D3(BJ)": {"ligands": [{"ligand": "CH3NCH2", "count": 1, "distances_Å": {"Nb–C": [2.135], "Nb–N": [1.994]}, "summed_bond_order": 1.68, "intrinsic_charge_e": -0.52}, {"ligand": "(CH3)3CN", "count": 1, "distances_Å": {"Nb–N": [1.762]}, "summed_bond_order": 2.03, "intrinsic_charge_e": -0.41}, {"ligand": "N(CH3)2", "count": 1, "distances_Å": {"Nb–N": [1.992]}, "summed_bond_order": 1.02, "intrinsic_charge_e": -0.26}], "centre's_charge_e": {"intrinsic": 1.19, "Bader": 2.12}, "atoms_Å": "Nb 0.000 0.000 0.000; C -0.720 -0.281 -1.990; H -1.609 -0.888 -2.173; H 0.021 -0.362 -2.788; N -0.949 1.009 -1.435; C -2.274 1.570 -1.508; H -3.052 0.799 -1.416; H -2.432 2.083 -2.463; H -2.429 2.307 -0.715; C -2.973 -2.341 0.715; H -3.746 -2.932 1.213; H -2.468 -2.972 -0.018; H -3.453 -1.518 0.183; C -1.965 -1.801 1.729; C -1.312 -2.962 2.479; H -2.059 -3.550 3.017; H -0.583 -2.584 3.199; H -0.792 -3.617 1.778; C -2.670 -0.875 2.719; H -1.952 -0.466 3.433; H -3.144 -0.046 2.191; H -3.439 -1.415 3.275; N -0.951 -1.063 1.035; C 2.766 0.087 -1.084; H 3.641 0.585 -0.644; H 3.132 -0.672 -1.787; H 2.215 0.835 -1.663; N 1.926 -0.501 -0.066; C 2.613 -1.531 0.675; H 3.490 -1.125 1.198; H 1.947 -1.976 1.412; H 2.971 -2.325 0.007"}}, {"species": "HN(CH3)2", "spin_in_ωB97M-V": "singlet", "in_PBE0-D3(BJ)": {"bond_lengths_Å": {"C–H": [1.09, 1.1], "C–N": [1.45], "N–H": [1.01]}, "atoms_Å": "C 0.000 0.000 0.000; H -0.868 -0.658 0.091; H -0.229 0.743 -0.765; H 0.844 -0.614 -0.354; N 0.241 0.653 1.266; H 0.952 1.363 1.157; C 0.626 -0.271 2.308; H 1.496 -0.897 2.051; H -0.209 -0.944 2.522; H 0.853 0.274 3.225"}}], "relaxed_again_in_plane_waves": {"method": "From the same search, relaxed in rev-vdW-DF2 with the spin held, and with vibrations by finite differences. Its entropy is harmonic, at 1 bar, with softer modes raised to 50 cm⁻¹.", "species": [{"species": "Nb((CH3)3CN)(N(CH3)2)3", "in_rev-vdW-DF2": {"spin": "singlet", "entropy_at_298_K_J_per_mol_K": 684, "wavenumbers_cm⁻¹_(imaginary_as_negative)": "-15 10 45 54 56 62 72 73 96 137 141 167 178 196 201 207 212 222 226 237 239 269 277 279 285 288 304 324 324 329 357 360 492 508 524 543 558 580 790 889 892 928 940 943 957 1009 1011 1040 1041 1045 1062 1065 1066 1110 1113 1115 1126 1142 1148 1148 1194 1194 1222 1234 1236 1240 1334 1335 1366 1386 1387 1388 1408 1409 1411 1413 1419 1423 1423 1429 1432 1432 1434 1435 1441 1442 1443 1444 1445 1458 1459 1463 1463 2845 2850 2858 2859 2861 2866 2875 2884 2888 2890 2898 2901 2930 2933 2939 2964 2974 2988 2992 3000 3003 3009 3010 3013 3015 3039 3040"}}]}, "notes_on_the_results": {"doubts": ["ωB97M-V's energy of Nb((CH3)3CN)(N(CH3)2)3 → Nb(N(CH3)2)3 + (CH3)3CN is 32 kJ/mol below CCSD(T)'s 582 (both electronic), so the main value is unsure.", "In PBE0-D3(BJ), (CH3)3CN has a rearranged form, with 1 C–C bond broken and 1 C–N bond formed, that is about 213 kJ/mol lower. The values are for the intact form."]}, "run_times": ["search over shapes, conformers and spins, with the learned potential OrbMol-v2, 6 runs (28 to 42 atoms): 230 to 549 s each on 16 vCPUs (AMD EPYC, Intel Xeon).", "rev-vdW-DF2 relaxations and vibrations in plane waves, in the DFT code (42 atoms): 2,621 s on 16 vCPUs (AMD EPYC).", "single points in four functionals in plane waves, in the DFT code, 9 runs (28 to 42 atoms): 136 to 221 s each on 16 vCPUs (AMD EPYC).", "PBE0-D3(BJ) relaxations and vibrations, in the DFT code, 6 runs (28 to 42 atoms): 584 to 1,264 s each on 16 vCPUs (AMD EPYC).", "single points in four functionals, with PBE0's charges and bond orders, in the DFT code, 9 runs (28 to 42 atoms): 279 to 550 s each on 16 vCPUs (AMD EPYC).", "survey of the ways to fall apart, with the learned potential OrbMol-v2 (42 atoms): 149 s on 16 vCPUs (AMD EPYC).", "PBE0 single points without and with spin–orbit coupling, in the DFT code, 7 runs (32 to 42 atoms): 34 to 310 s each on 16 vCPUs (AMD EPYC).", "CCSD(T) in a triple-zeta basis, and MP2 in a quadruple-zeta one, in the DFT code, 7 runs (28 to 42 atoms): 85 to 550 s each on one H200.", "search over shapes, conformers and spins, with the learned potential OrbMol-v2, 5 runs (4 to 14 atoms): 13 to 48 s each on 4 vCPUs (AMD EPYC, Intel Xeon).", "PBE0-D3(BJ) relaxations and vibrations, in the DFT code, 5 runs (4 to 14 atoms): 8 to 56 s each on 4 vCPUs (AMD EPYC).", "single points in four functionals, with PBE0's charges and bond orders, in the DFT code, 5 runs (4 to 14 atoms): 8 to 42 s each on 4 vCPUs (AMD EPYC).", "PBE0 single points without and with spin–orbit coupling, in the DFT code, 5 runs (4 to 14 atoms): 3 to 18 s each on 4 vCPUs (AMD EPYC).", "CCSD(T) in a triple-zeta basis, and MP2 in a quadruple-zeta one, in the DFT code, 3 runs (8 to 10 atoms): 8 to 25 s each on 8 vCPUs (AMD EPYC).", "single points in four functionals in plane waves, in the DFT code, 5 runs (4 to 14 atoms): 61 to 108 s each on 8 vCPUs (AMD EPYC).", "PBE0 single points without and with spin–orbit coupling, in the DFT code (28 atoms): 231 s on 8 vCPUs (AMD EPYC).", "CCSD(T) in a triple-zeta basis, and MP2 in a quadruple-zeta one, in the DFT code (14 atoms): 115 s on 16 vCPUs (AMD EPYC).", "CCSD(T) in a triple-zeta basis, and MP2 in a quadruple-zeta one, in the DFT code (4 atoms): 4 s on 4 vCPUs (AMD EPYC).", "search for a saddle point, with the learned potential OrbMol-v2, 4 runs (42 atoms): 1,305 to 2,137 s each on 16 vCPUs (AMD EPYC).", "PBE0-D3(BJ) saddle search and vibrations, in the DFT code, 2 runs (42 atoms): 492 to 1,752 s each on 16 vCPUs (AMD EPYC)."]}